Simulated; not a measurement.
{"formula": "Ag2SbAsTe4", "space_group": "P2/m", "property": "Bader charges", "method": {"name": "r²SCAN+rVV10, with Bader's analysis of the density", "program": "our DFT code", "known_error": "In our tests on over 100 crystals, our DFT code's and VASP's mean charges of an element differed by 0.01 e in the median, and by about 0.3 e at most, in perchlorates, where our DFT code's match a calculation with all the electrons."}, "notes": ["Sites are numbered by element in the order of the structure's list, and are given only where an element's atoms differ by 0.05 e or more.", "A Bader charge is not an oxidation state: in a salt it's usually smaller, and in an alloy it also counts how the atoms share the space.", "Our own script averages the atoms' charges, and gives any maximum of the density on a bond between two like atoms of a non-metal or metalloid to those atoms.", "Electrons between the atoms, as in an electride, count as an atom's unless the density has a maximum there.", "The values leave out spin–orbit coupling."], "values": {"mean_charges_e": {"Ag": 0.18, "Sb": 0.59, "As": 0.19, "Te": -0.28}, "charges_of_unlike_sites_e": {"Te1": -0.31, "Te2": -0.26}, "mean_basin_volumes_Å3": {"Ag": 20.5, "Sb": 24.6, "As": 21.6, "Te": 31.2}}, "structure": {"cell": {"a": 7.266, "b": 4.238, "c": 7.316, "beta": 109.84}, "sites": [["Ag", "1a", 0, 0, 0], ["Ag", "1f", 0, 0.5, 0.5], ["Sb", "1e", 0.5, 0.5, 0], ["As", "1g", 0.5, 0, 0.5], ["Te", "2m", 0.2431, 0, 0.7387], ["Te", "2n", 0.2493, 0.5, 0.2582]], "relaxed_in": "r²SCAN+rVV10", "starting_structure": "a calculated one from the Alexandria database"}, "ground_state": {"method": "r²SCAN+rVV10", "program": "our DFT code", "energy_above_hull_meV_per_atom": 29, "magnetic_order": "none"}, "run_times": {"this_property": ["Our DFT code, r²SCAN+rVV10 single point with Bader charges (8 atoms, 420 k-points): 15 s on 16 vCPUs (AMD EPYC)."]}}